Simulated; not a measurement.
{"formula": "Zr5Co4Ni", "space_group": "P4/mmm", "property": "plasma frequency and Fermi velocity", "method": {"name": "r²SCAN", "program": "The DFT code and BoltzTraP2 26.3.1", "known_error": "In our tests on 28 metals, its plasma frequencies missed the measured ones by 13% in the median and were mostly too high, most of all in the magnets Fe and FeSn, at 1.7 and 2.6 times the measured."}, "notes": ["BoltzTraP2 interpolated the bands from 3024 irreducible k-points. The sums over the Fermi surface are at 300 K, without spin–orbit coupling. The plasma frequency is Drude's, unscreened. All electrons are taken to have one mean free path λ, which isn't calculated. Correlations that make electrons heavier are left out.", "These are the figures of the magnetic order that is given, and can change much with that order.", "The remaining notes are on the crystal's structure and ground state.", "r²SCAN puts the magnetic metals Cr, Fe and Co too low in energy beside many of their compounds, so one that has been made can seem unstable, most of all where that element is among its competing phases.", "r²SCAN can give a metal moments that are too large, or that the real one lacks, and can choose the wrong order."], "structure": {"cell": {"a": 3.208, "c": 16.02}, "sites": [["Zr", "1a", 0, 0, 0], ["Zr", "2g", 0, 0, 0.1999], ["Zr", "2g", 0, 0, 0.4003], ["Co", "2h", 0.5, 0.5, 0.0998], ["Co", "2h", 0.5, 0.5, 0.3006], ["Ni", "1d", 0.5, 0.5, 0.5]], "relaxed_in": "r²SCAN", "starting_structure": "a calculated one from the Materials Project"}, "values": {"plasma_frequency_eV": 3.86, "rms_fermi_velocity_1e5_m_per_s": 3.62, "resistivity_times_mean_free_path_1e-16_ohm_m2": 13.3, "lowest_plasma_frequency_eV": 2.19, "highest_plasma_frequency_eV": 4.46, "resistivity_times_mean_free_path_along_best_axis_1e-16_ohm_m2": 9.87, "resistivity_times_mean_free_path_along_worst_axis_1e-16_ohm_m2": 44.0}, "ground_state": {"method": "r²SCAN", "program": "dft", "energy_above_hull_meV_per_atom": 32, "magnetic_order": "antiferromagnetic"}, "notes_on_the_results": {"notes": ["The plasma frequency is 4.46 eV in the ab plane and 2.19 along c, with a root mean square of 3.86. On their own k-mesh, these sums have 0.72 states per eV and atom at the Fermi level.", "The resistivity times λ is 9.87 × 10⁻¹⁶ Ω m² in the ab plane and 44.0 along c, with a harmonic mean of 13.3."]}, "run_times": {"this_property": ["r²SCAN single point with band energies, 30 runs (20 atoms, 256 k-points, spin-polarised): from 32 s (bands at 36 k-points) to 4.9 min (bands at 278 k-points) on 16 vCPUs, summing to 49 min.", "BoltzTraP2, band interpolation and Boltzmann transport, 6 runs (20 atoms, 24 bands): from 6 s (187 irreducible k-points) to 93 s (3,024 irreducible k-points) on 4 vCPUs (AMD EPYC), summing to 2.3 min.", "Together these used 13 vCPU-hours."]}}